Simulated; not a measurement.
{"formula": "SbO(AsO4)", "space_group": "P2_12_12_1", "property": "relaxed structure and formation energy", "method": {"name": "r²SCAN", "program": "dft", "known_error": "On oxides and halides in our tests, it missed measured formation enthalpies by 0.07 eV per atom and volumes by 1% on average. Its competing phases and elements may have used any of our builds. Put on one zero, their energies agreed within 0.13 meV per atom in nine of ten, but about one magnetic run in fifty ended in another state."}, "notes": ["A learned potential took the relaxation's first steps, and DFT finished it. No distortion of lower symmetry was looked for, except any that an order of spins or orbitals brings, so the crystal may be unstable against one.", "The values with spin–orbit coupling rest on a further run, with no atom moved. All the others leave it out.", "The hull is built from a list of measured and predicted phases of these elements, in the same method. Most of those were relaxed by a learned potential and then loosely by DFT, which in a few left the potential's cell as it was.", "A label such as O1 counts that element's sites, in the structure's order.", "The formation energy is relative to rhombohedral Sb, black As (not its usual form) and O₂ molecules.", "The gap in r²SCAN is typically 20 to 30% too narrow, by our tests."], "structure": {"cell": {"a": 4.923, "b": 8.789, "c": 9.215}, "sites": [["Sb", "4a", 0.1171, 0.152, 0.3972], ["As", "4a", 0.1069, 0.5291, 0.7879], ["O", "4a", 0.0503, 0.5011, 0.9675], ["O", "4a", 0.0797, 0.8243, 0.0283], ["O", "4a", 0.1778, 0.6123, 0.2454], ["O", "4a", 0.1869, 0.0201, 0.8061], ["O", "4a", 0.2226, 0.706, 0.7494]], "relaxed_in": "r²SCAN", "before_relaxation": {"source": "a calculated one from the Materials Project", "space_group": "P2_12_12_1", "cell": {"a": 4.926, "b": 8.815, "c": 9.197}, "sites": [["Sb", "4a", 0.1177, 0.1525, 0.3967], ["As", "4a", 0.1083, 0.5287, 0.7887], ["O", "4a", 0.0516, 0.5012, 0.9695], ["O", "4a", 0.0802, 0.8246, 0.0292], ["O", "4a", 0.1744, 0.6128, 0.2476], ["O", "4a", 0.1859, 0.0193, 0.8064], ["O", "4a", 0.2214, 0.7064, 0.7489]]}}, "values": {"formation_energy_eV_per_atom": -1.389, "energy_above_hull_meV_per_atom": 0, "cohesive_energy_eV_per_atom": 4.19, "band_gap_eV": 2.82, "gap_is_direct": false, "least_direct_gap_eV": 2.85, "density_g_per_cm3": 4.61, "volume_Å3_per_atom": 14.24, "magnetic_order": "none", "formation_energy_with_spin_orbit_eV_per_atom": -1.382, "band_gap_with_spin_orbit_eV": 2.82, "least_direct_gap_with_spin_orbit_eV": 2.85, "dimensions_of_bonding": 3, "is_polar": false, "nearest_neighbours_Å": {"As–O": 1.68, "Sb–O": 1.92}, "neighbours": {"Sb": "6 O at 1.92 to 2.01 Å [SbO₆ octahedron, angles 87 to 95°]", "As": "4 O (1 at 1.68, 2 at 1.69 and 1 at 1.70 Å) [AsO₄ tetrahedron, angles 103 to 115°]", "O1, O3, O4 and O5": "1 As at 1.68 to 1.70 Å and 1 Sb at 1.98 to 2.01 Å (As–O–Sb 124 to 138°)", "O2": "2 Sb at 1.92 and 1.93 Å (134° apart)"}, "shortest_distances_of_other_pairs_Å": {"Sb–Sb": 3.55}, "lowest_mixture_of_other_formulas": [{"formula": "Sb2O5", "space_group": "C2/c", "share_of_atoms": 0.5, "formation_energy_eV_per_atom": -1.415}, {"formula": "As2O5", "space_group": "P2_12_12_1", "share_of_atoms": 0.5, "formation_energy_eV_per_atom": -1.209, "structure_is_from": "the Materials Project"}], "energy_above_that_mixture_meV_per_atom": -77}, "measured": ["Measured: volume 14.04 Å³/atom (diffraction)."], "notes_on_the_results": {"notes": ["Through its 6 O, Sb shares corners with 2 Sb (Sb–O–Sb 134°) and 4 As. Through its 4 O, As shares corners with 4 Sb.", "Only estimates put some other structures of this formula higher, so one may still be lower. They rest partly on a stored DFT result in the DFT code's r²SCAN+rVV10, shifted by a fit to the scale of the DFT code's r²SCAN, and partly on a structure that a learned potential relaxed, and DFT didn't. The nearest are in space groups C2/c and Pnma, and are estimated to lie about 15 and 205 meV per atom higher.", "The relaxed crystal is itself among the listed phases, one from the Materials Project, and the Materials Project or the COD lists a sample in its space group.", "No moments survive from a start with parallel spins.", "The band gap is indirect, from the zone-boundary point k = (0, 0.5, 0.5) to Γ. The least direct gap lies at Γ. Here k is in the reciprocal axes of the conventional cell."]}, "run_times": {"relaxation_and_ground_state": ["r²SCAN single point, 2 runs (28 atoms): 18 s (16 k-points) and 39 s (24 k-points, spin-polarised) on 4 vCPUs (AMD EPYC).", "r²SCAN single point (28 atoms, 90 k-points): 21 s on 16 vCPUs (AMD EPYC).", "r²SCAN relaxation (28 atoms, 24 k-points, 6 steps): 11 s on 16 vCPUs (AMD EPYC).", "r²SCAN single point with band energies, 2 runs (28 atoms, 24 k-points): 10 s (bands at 15 k-points) and 22 s (bands at 55 k-points) on 16 vCPUs (AMD EPYC).", "r²SCAN+SOC single point with band energies (28 atoms, 16 k-points, bands at 14 k-points): 35 s on 16 vCPUs (AMD EPYC).", "Together these used 30 vCPU-minutes."]}}